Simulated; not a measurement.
{"formula": "Y3CSb", "space_group": "Cmcm", "property": "magnetic moments under pressure", "method": {"name": "r²SCAN, from cells of slightly less and more volume with the shape and atoms relaxed, at 0 K", "program": "dft", "known_error": "In our tests of r²SCAN on three strongly magnetic metals, the net moment's fall with pressure was within 12% of the measured one in two of them, but three times too small in YFe₂, and in 29 crystals whose d ln m/d ln V was 1 or more, another meta-GGA found no magnetic order in half, and typically differed by a factor of two in the rest."}, "notes": ["The values leave out spin–orbit coupling.", "The remaining notes are on the crystal's structure and ground state.", "r²SCAN can give a metal moments that are too large, or that the real one lacks, and can choose the wrong order."], "structure": {"cell": {"a": 3.887, "b": 12.644, "c": 9.631}, "sites": [["Y", "4c", 0, 0.052, 0.25], ["Y", "8f", 0, 0.3765, 0.0494], ["C", "4a", 0, 0, 0], ["Sb", "4c", 0, 0.7474, 0.25]], "relaxed_in": "r²SCAN", "starting_structure": "a calculated one from the Open Quantum Materials Database"}, "values": {"log_moment_slope_with_log_volume": 0.93, "hydrostatic_bulk_modulus_GPa": 78.0}, "ground_state": {"method": "r²SCAN", "program": "dft", "energy_above_hull_meV_per_atom": 0, "magnetic_order": "antiferromagnetic"}, "notes_on_the_results": {"notes": ["With 2% less and more volume (steps of 0.02 in ln V), and the shape and atoms relaxed, in the same magnetic order, the pressure changes by +1.61 and −1.51 GPa, which is a bulk modulus of 78.0 GPa. Each 1% of volume changes a by 0.33%, b by 0.50% and c by 0.17%.", "The integral of the spin density's size, which is 0.19 μB per atom, changes by −2.28% when squeezed and by +1.45% when stretched, so d ln m/d ln V is 0.93."]}, "run_times": {"this_property": ["r²SCAN relaxation in a fixed cell, 8 runs (20 atoms, 192 k-points, spin-polarised): from 44 s (3 steps) to 85 s (4 steps) on 16 vCPUs (AMD EPYC), summing to 7.7 min."]}}